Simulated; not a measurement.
{"formula": "KMgNiAtO6", "space_group": "P312", "property": "altermagnetism and spin splitting", "method": {"name": "r²SCAN+U (U = 2.4 eV on Ni)", "program": "dft", "known_error": "Its classing of a given order agreed with a second analysis for all 137 antiferromagnets in our tests, so it is as sure as the calculated order and structure."}, "notes": ["The values leave out spin–orbit coupling.", "The remaining notes are on the crystal's structure and ground state.", "Nearly all the compounds of At from which the hull is built are copies of like elements' compounds, so a missing competing phase is likelier than usual.", "Spin–orbit coupling, left out unless a result names it, is strong in At. In our r²SCAN tests it raised four astatides' formation energies by 0.2 eV per At atom, lowered KAtF₄'s by as much, and narrowed the astatides' gaps by up to 0.9 eV.", "In our tests on oxides of divalent Mn or Ni, the gap in r²SCAN with a U was mostly too narrow, by up to 1.8 eV.", "r²SCAN+U can choose the wrong magnetic order, or give one to a crystal that really has none."], "values": {"is_altermagnet": false, "largest_spin_moment_within_a_sphere_μB": 1.7}, "structure": {"cell": {"a": 5.311, "c": 6.522}, "sites": [["K", "1a", 0, 0, 0], ["Mg", "1b", 0, 0, 0.5], ["Ni", "1d", "1/3", "2/3", 0.5], ["At", "1f", "2/3", "1/3", 0.5], ["O", "6l", 0.3454, 0.0119, 0.6622]], "relaxed_in": "r²SCAN+U (U = 2.4 eV on Ni)", "starting_structure": "a guess, made by putting other elements into another crystal's structure, with its cell estimated from like compounds, by learned potentials and a fit to DFT's volumes"}, "ground_state": {"method": "r²SCAN+U", "program": "dft", "energy_above_hull_meV_per_atom": 84, "magnetic_order": "antiferromagnetic"}, "notes_on_the_results": {"notes": ["In the calculated order, spins are opposed in 2/3 of the Ni–Ni pairs at 5.31 Å and in all at 6.52 Å. The real crystal's pattern can be another.", "It isn't an altermagnet, since a translation takes one spin's atoms to the other's, which makes the two spins' bands the same at every k-point. None of the orders that were searched is one."]}}